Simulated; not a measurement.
{"formula": "TiIr3", "space_group": "Pm-3m", "property": "lattice thermal conductivity", "of": {"temperature_K": 600}, "method": {"name": "the phonons' Boltzmann equation with three-phonon, four-phonon and isotope scattering but none by electrons, and wave-like tunnelling between branches, on forces from r²SCAN", "program": "The DFT code, phono3py 4.13 and FourPhonon 1.3, with our own scripts for the force constants", "known_error": "In our test on six metals, against the lattice's part in published calculations that have the electrons' scattering, three came within 15% and three were about 2 to 4 times too high, and four carbides and nitrides that we checked for their high values were 4 to 9 times too high."}, "notes": ["The conductivity is a mean over directions, for the perfect lattice as it is at 0 K, whether or not that survives to this temperature.", "The force constants were fitted to the forces in 72 randomly displaced supercells, without the long-range forces of Born charges, which need a gap.", "In r²SCAN the crystal has no gap, or one of under 0.1 eV. Heat that electrons carry, which is most of a good metal's, is left out, and so is their scattering of phonons. In our test, InAs, InSb and black phosphorus, whose calculated gaps are under 0.1 eV, came within 13% of their measured conductivities. Cu, TiC and θ-TaN came within 15% of the lattice's part in published calculations that have that scattering, but W was 4 times as high. Al was about 2 to 3.5 times as high as published even without it.", "The strongest bonds set the cubic forces' share, which says little of a loosely held atom.", "The carriers' medians are weighted by the heat that each mode carries, and that of the free path needn't be the product of the other two. These medians follow whichever modes still carry the heat, so more scattering can raise them.", "Branches are counted from the lowest at each wavevector.", "The phonons' mesh has 3,375 wavevectors, and a listed mode's share of the heat is that of all its equivalent wavevectors together. The modes nearest Γ also stand for the longer waves that the mesh misses, so their shares, and those of the lowest frequencies, depend on the mesh.", "Tunnelling between branches is in the conductivity, and is left out of the shares of the heat and of the medians. Tunnelling isn't calculated again for any figure in grains, with one isotope or without four-phonon scattering.", "The grains' walls are taken to scatter every phonon.", "The heat capacity and the diffusivity too are the vibrations' alone.", "The supercells' electrons are smeared by 0.2 eV, which weakens any anomaly that comes from the Fermi surface.", "Wavevectors q are in the reciprocal axes of the conventional cell.", "The values leave out spin–orbit coupling."], "caution": "Some of these results are doubtful; see the notes after them.", "values": {"conductivity_W_per_m_K": 7.4, "isotopically_pure_conductivity_W_per_m_K": 7.5, "conductivity_in_100_nm_grains_W_per_m_K": 5.4, "lattice_thermal_diffusivity_mm2_per_s": 2.6, "isochoric_heat_capacity_MJ_per_m3_K": 2.86, "heat_carriers": {"median_free_path_nm": 22, "median_speed_km_per_s": 2.6, "median_lifetime_ps": 7.2, "percent_of_heat_capacity_that_carries_half_the_heat": 2.1}, "frequency_below_which_heat_is_carried_cm-1": {"50%": 84, "90%": 152}, "percent_of_heat_by_frequency_cm-1": {"0 to 40": 17, "40 to 60": 14, "60 to 80": 17, "80 to 100": 17, "100 to 120": 11, "120 to 140": 7, "140 to 160": 9, "160 to 180": 1, "180 to 200": 1, "over 200": 4}, "percent_of_heat_by_branch": {"1": 27, "2": 20, "3": 31, "4": 4, "5": 2, "6": 5, "7 to 12": 11}, "modes_that_carry_the_most_heat": [{"branch": 3, "at": "q = (1/15, 0, 0)", "equivalent_wavevectors": 6, "frequency_cm-1": 30, "speed_km_per_s": 5.1, "lifetime_ps": 100, "percent_of_heat": 8.9}, {"branch": 1, "at": "q = (1/15, 1/15, 0)", "equivalent_wavevectors": 12, "frequency_cm-1": 21, "speed_km_per_s": 2.6, "lifetime_ps": 94, "percent_of_heat": 3.5}, {"branch": 3, "at": "q = (2/15, 1/15, 0)", "equivalent_wavevectors": 24, "frequency_cm-1": 69, "speed_km_per_s": 4.9, "lifetime_ps": 13, "percent_of_heat": 2.9}, {"branch": 3, "at": "q = (1/15, 1/15, 0)", "equivalent_wavevectors": 12, "frequency_cm-1": 47, "speed_km_per_s": 5.5, "lifetime_ps": 16, "percent_of_heat": 2.7}, {"branch": 3, "at": "q = (2/15, 1/15, 1/15)", "equivalent_wavevectors": 24, "frequency_cm-1": 79, "speed_km_per_s": 5.0, "lifetime_ps": 11, "percent_of_heat": 2.4}, {"branch": 3, "at": "q = (2/15, 0, 0)", "equivalent_wavevectors": 6, "frequency_cm-1": 58, "speed_km_per_s": 4.8, "lifetime_ps": 33, "percent_of_heat": 1.8}, {"branch": 3, "at": "q = (1/5, 1/15, 0)", "equivalent_wavevectors": 24, "frequency_cm-1": 92, "speed_km_per_s": 4.2, "lifetime_ps": 11, "percent_of_heat": 1.6}, {"branch": 3, "at": "q = (2/15, 2/15, 1/15)", "equivalent_wavevectors": 24, "frequency_cm-1": 95, "speed_km_per_s": 4.5, "lifetime_ps": 8.8, "percent_of_heat": 1.5}], "heat_capacity_weighted_anharmonic_linewidth_percent_of_frequency": 1.7, "cubic_forces_at_classical_thermal_displacements_percent_of_harmonic": 19, "four_phonon_percent_of_heat_carrying_phonons_scattering": 10, "tunnelling_percent_of_conductivity": 2}, "structure": {"cell": {"a": 3.851}, "sites": [["Ti", "1a", 0, 0, 0], ["Ir", "3c", 0, 0.5, 0.5]], "relaxed_in": "r²SCAN", "starting_structure": "a measured one from the Crystallography Open Database"}, "ground_state": {"method": "r²SCAN", "program": "dft", "energy_above_hull_meV_per_atom": 0, "magnetic_order": "none"}, "notes_on_the_results": {"notes": ["Its phonons live so long that scattering by electrons, which is left out, may well dominate. So the conductivity may be several times too high, and fall too fast with temperature.", "The conductivity would be 16% higher without four-phonon scattering, and 4% lower in the relaxation-time approximation.", "Our own correction for the longest sound waves, which phono3py's mesh samples poorly, gives 8% of the conductivity.", "A separate calculation of its harmonic spectrum, by frozen waves, found no imaginary mode at its own wavevectors.", "The remaining notes are on the crystal's structure and ground state.", "Learned potentials relaxed some other structures of this formula and put them higher, and DFT didn't calculate them, so one may still be lower."]}, "run_times": {"this_property": ["Drawing of randomly displaced supercells: 1 s on 4 vCPUs (AMD EPYC).", "r²SCAN single point, 68 runs: from 11 s (20 atoms, 60 k-points) to 65 s (32 atoms, 96 k-points) on 16 vCPUs, summing to 29 min.", "r²SCAN single point, 8 runs (16 atoms): from 28 s (75 k-points) to 45 s (84 k-points) on 4 vCPUs (AMD EPYC), summing to 5.1 min.", "phono3py and FourPhonon, phonon Boltzmann transport with three-phonon scattering and randomly sampled four-phonon processes, after a fit of force constants to given forces (4 atoms, 3,375 three-phonon q-points): 93 s on 16 vCPUs (AMD EPYC).", "Together these used 8.4 vCPU-hours."]}}